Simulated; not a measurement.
{"formula": "BaMgCu2", "space_group": "R-3m", "property": "electric field gradients and quadrupole couplings", "method": {"name": "r²SCAN", "program": "dft", "known_error": "In our tests on 74 crystals, 83 quadrupole couplings of various elements lay typically 10% from the measured ones, and within 25% four times in five, though small ones can be far off."}, "notes": ["The gradients are for atoms at rest. Vzz is the tensor's principal value of largest size. A coupling is the size of eQVzz/h, for the isotope's tabulated quadrupole moment Q (Stone, IAEA, INDC(NDS)-0833, 2021)."], "caution": "Some of these results are doubtful; see the notes after them.", "values": {"sites": {"Ba": {"Vzz_1e21_V_per_m2": -8.95, "asymmetry": 0.0, "isotope": "137Ba", "quadrupole_coupling_size_MHz": 51.1, "highest_NQR_line_MHz": 25.5}, "Mg": {"Vzz_1e21_V_per_m2": 2.99, "asymmetry": 0.0, "isotope": "25Mg", "quadrupole_coupling_size_MHz": 14.4, "highest_NQR_line_MHz": 4.31}, "Cu": {"Vzz_1e21_V_per_m2": 5.56, "asymmetry": 0.0, "Vzz_axis": "along c", "isotope": "63Cu", "quadrupole_coupling_size_MHz": 29.6, "highest_NQR_line_MHz": 14.8}}}, "structure": {"cell": {"a": 4.54, "c": 16.691}, "sites": [["Ba", "3a", 0, 0, 0], ["Mg", "3b", 0, 0, 0.5], ["Cu", "6c", 0, 0, 0.1872]], "relaxed_in": "r²SCAN", "starting_structure": "a calculated one from the Alexandria database"}, "ground_state": {"method": "r²SCAN", "program": "dft", "energy_above_hull_meV_per_atom": 59, "magnetic_order": "none"}, "notes_on_the_results": {"notes": ["By Löwdin's projections, Cu's d orbitals hold 9.82 electrons, and dxy + dx²−y² − (dxz + dyz)/2 − dz² is 0.00, with z along the axis of Vzz. These counts move charge from anions to cations, so they compare only between sites with like neighbours, and to about 0.03 electron. A positive imbalance makes Vzz more positive, but uneven p orbitals, which aren't counted, often outweigh it.", "At Ba and Mg, a coarser mesh of k-points may change the gradient by up to a quarter, or by 0.04 × 10²¹ V/m² where it is small."]}, "run_times": {"this_property": ["r²SCAN single point with electric field gradients, 2 runs (4 atoms): 28 s (5,324 k-points) and 46 s (12,348 k-points) on 16 vCPUs (Intel Xeon).", "r²SCAN single point (4 atoms, 2,560 k-points): 27 s on 4 vCPUs (Intel Xeon).", "Together these used 22 vCPU-minutes."]}}